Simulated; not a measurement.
{"material": "amorphous SiO₂/largely crystalline HfO₂ with an oxide layer of 75% Zr and 25% Ti", "family": "dipole layers between amorphous silica and largely crystalline hafnia", "design": {"dopant": "Zr", "codopant": "Ti", "share": 25}, "added_cations_1e14_per_cm2": {"Ti": 1.81, "Zr": 5.44}, "method": "Learned potentials made this structure. NEP89 quenched the two films, and PET-MAD relaxed them, and then, with every mass set to 25 u, melted the middle of the stack at 5000 K, held it at 3200 K for 4.5 ps, cooled it to 1400 K in 9 ps and then to 100 K, and relaxed it. r²SCAN at 500 eV (PAW, Γ point, dipole correction) then relaxed it for up to 12 steps, towards 0.12 eV/Å. Atoms tagged 0 stayed where the potentials put them, and those tagged 2 moved as one body. The undoped stacks' and crystalline oxides' values were calculated beforehand in the DFT code, with the same PAW files. A threshold shift is the vacuum step of a blank, which is the same stack with a layer of HfO₂, less this stack's.", "check_against_measurements": "This method missed its check: for six elements, differences between mean shifts were 0.32 V off, where 0.25 was allowed and predicting no change gives 0.44. That supports a large change's direction, and not its size. The other quantities are unchecked. Measured with Ti alone, in other stacks: about +0.25 V for 1 nm of its oxide (Maeng et al., Applied Physics Letters 96, 082905, 2010). No measured shift was compared for Zr.", "limits": "There is no silicon channel, gate metal or fixed charge, and the layer was put at the interface by hand. The potentials have no explicit long-range electrostatics. PET-MAD's energies favour large dipoles more than r²SCAN's do, so it probably exaggerates differences between layers. The slab's free faces can set its gap. The melt's height is fixed by an assumed volume for each oxide, which the added thickness mostly repeats.", "note": "This is one small glass. Its step scatters from glass to glass by 0.6 to 1.2 V, depending on the layer, so only the mean of many is a prediction. A state's shares are as the DFT code divides it among the atoms, and another division would give other shares.", "zero_of_the_shifts": "The blank only adds HfO₂ to HfO₂, which should shift nothing, yet its vacuum step lies 0.26 ± 0.05 V from that of the stack with no layer, for an unknown cause. So the zero of these shifts is unsure by about that much, and those from the blank were mostly more negative than the measured ones. This layer's mean shift is negative from the blank and positive from the stack with no layer, so the calculation doesn't show which way it moves a threshold.", "threshold_shift_of_all_cells_V": {"mean": -0.047, "standard_error": 0.061, "cells": 127, "mean_from_the_stack_with_no_layer": 0.218}, "r2SCAN": {"vacuum_step_hafnia_less_silica_eV": -1.837, "slab_gap_eV": 3.876, "highest_filled_state_shares": {"Si": 0.02, "O": 0.95, "Hf": 0.0, "Ti": 0.0, "Zr": 0.02}, "lowest_empty_state_shares": {"Si": 0.01, "O": 0.21, "Hf": 0.05, "Ti": 0.7, "Zr": 0.03}, "threshold_shift_V": 0.464, "largest_force_left_eV_per_angstrom": 0.069, "dopants": {"Ti": {"effective_coordination_number": 4.13, "oxygen_bond_angstrom": 1.849, "share_of_its_oxygens_on_Si": 0.44, "share_of_its_oxygens_on_Hf": 0.44}, "Zr": {"effective_coordination_number": 4.94, "oxygen_bond_angstrom": 2.073, "share_of_its_oxygens_on_Si": 0.38, "share_of_its_oxygens_on_Hf": 0.5}}, "Si_O_Si_bridges": 42, "oxygens_on_one_Si": 12, "O_O_bonds": 0}, "structure_from_the_learned_potentials": {"cell_angstrom": [10.5, 10.5, 29.0], "elements": "Si Si Si O Si O Si O O O O Si Si Si Si O O Si O Si Si O O Si O Si O O Si O O Si O Si O Si Si O Si Si Si O O O O O O O O Si O O O O Si O O O O O O O O O O O O O O O O O O Hf Hf O O O O O O O O O Hf O O O O O O O O Hf O O O Hf O Hf O O Hf O Hf Hf Hf O O O Hf O O Hf Hf O O Hf O O Hf Hf O O O Hf Hf O O Hf Hf O Hf O O O O Hf Hf O O Hf O O O O Ti Zr O O O O O Zr O Zr O O Zr Ti O O O O O Zr O Zr", "tags": "101111000111011101011101101001101000010001110000010101001001000001010111211112112111222122212111221211221122222222112222112121111211212112121221111111111111111111111111", "positions_angstrom": [[0.399, 9.789, 11.516], [4.583, 10.281, 6.115], [4.614, 6.044, 10.41], [8.516, 1.852, 12.283], [10.09, 2.287, 12.266], [8.201, 3.981, 10.061], [7.96, 3.932, 8.5], [3.571, 0.845, 5.357], [2.392, 4.998, 7.619], [7.056, 4.137, 14.85], [5.732, 6.944, 9.632], [6.111, 9.578, 12.578], [2.43, 1.911, 5.874], [3.226, 0.07, 11.487], [5.204, 2.998, 10.388], [3.234, 0.732, 9.979], [4.439, 0.126, 7.718], [8.928, 4.914, 11.159], [9.932, 1.533, 7.373], [3.501, 2.577, 13.066], [7.708, 1.126, 11.085], [4.451, 6.327, 11.982], [4.771, 2.489, 8.896], [8.434, 7.672, 16.135], [5.3, 4.588, 10.243], [3.667, 1.329, 8.519], [3.185, 6.247, 9.692], [2.744, 3.464, 5.446], [8.448, 7.494, 6.672], [6.391, 10.409, 13.975], [2.861, 1.157, 12.643], [3.612, 7.319, 6.402], [2.019, 9.488, 11.463], [7.721, 10.218, 5.933], [0.664, 5.128, 5.753], [2.115, 6.365, 8.45], [6.062, 6.389, 8.14], [6.456, 2.058, 10.731], [2.249, 4.91, 5.994], [8.604, 1.15, 8.227], [9.87, 1.815, 5.769], [10.117, 3.853, 11.629], [10.248, 8.886, 10.274], [9.173, 6.393, 10.46], [9.361, 3.34, 5.432], [0.924, 1.578, 5.304], [7.606, 2.42, 8.042], [9.434, 7.773, 7.95], [8.337, 8.736, 5.631], [9.961, 7.467, 9.494], [4.711, 6.505, 7.28], [4.317, 2.938, 11.73], [7.852, 10.403, 7.546], [7.194, 10.155, 11.512], [9.651, 4.77, 6.176], [9.295, 4.494, 7.748], [0.76, 6.566, 9.213], [6.132, 10.405, 5.588], [3.072, 6.178, 5.346], [4.303, 2.512, 14.474], [4.128, 8.732, 5.816], [7.008, 7.414, 7.366], [8.808, 6.131, 5.841], [6.715, 4.896, 8.13], [2.352, 7.602, 7.412], [0.241, 2.477, 13.72], [8.712, 0.802, 5.19], [0.252, 0.946, 11.496], [2.51, 1.845, 7.501], [8.705, 0.912, 9.807], [8.904, 0.956, 15.557], [7.841, 5.235, 12.316], [8.622, 1.678, 23.737], [2.24, 6.883, 19.812], [8.384, 0.141, 19.704], [1.112, 6.612, 13.222], [6.711, 3.831, 17.408], [8.591, 3.428, 21.782], [2.43, 5.186, 15.473], [6.165, 1.315, 16.416], [0.937, 8.664, 23.81], [9.278, 8.719, 19.896], [4.669, 4.9, 20.172], [9.863, 5.107, 20.206], [4.746, 5.166, 22.266], [8.625, 8.67, 23.746], [8.589, 10.417, 21.79], [7.311, 2.019, 19.509], [5.866, 3.419, 21.97], [3.376, 1.67, 23.749], [8.594, 6.928, 21.781], [4.551, 1.659, 20.146], [0.621, 6.922, 21.981], [3.156, 3.408, 19.669], [4.323, 3.253, 17.948], [0.357, 7.012, 18.838], [3.377, 8.661, 23.737], [7.335, 6.919, 23.363], [1.966, 1.826, 19.641], [10.001, 5.174, 22.268], [5.12, 5.696, 16.718], [8.556, 6.545, 17.38], [7.33, 3.424, 23.363], [3.342, 6.899, 21.789], [5.772, 5.372, 18.628], [2.958, 0.147, 19.74], [10.002, 8.669, 22.28], [3.336, 10.423, 21.792], [3.337, 3.41, 21.783], [3.375, 5.157, 23.743], [10.002, 1.671, 22.275], [0.935, 1.672, 23.805], [0.932, 5.172, 23.801], [7.333, 10.421, 23.371], [5.35, 8.716, 18.443], [7.916, 6.603, 15.024], [0.614, 3.421, 21.984], [2.086, 10.417, 23.38], [6.186, 8.667, 23.794], [0.615, 10.419, 21.997], [8.826, 3.396, 19.642], [5.688, 1.708, 18.365], [6.18, 5.17, 23.792], [6.622, 10.227, 18.79], [8.622, 5.178, 23.733], [0.353, 8.904, 18.081], [3.412, 6.749, 16.355], [7.436, 8.934, 16.334], [6.597, 7.247, 18.958], [2.085, 6.913, 23.373], [8.802, 6.691, 19.526], [1.719, 9.013, 19.614], [4.745, 1.671, 22.272], [3.707, 6.919, 18.479], [6.183, 1.676, 23.796], [9.737, 1.635, 20.192], [4.409, 8.917, 20.158], [4.753, 8.665, 22.27], [10.308, 1.502, 16.849], [5.861, 10.42, 21.986], [9.474, 10.482, 18.03], [2.086, 3.417, 23.371], [5.867, 6.916, 21.972], [1.99, 4.975, 19.653], [10.091, 4.549, 15.354], [1.897, 8.198, 16.788], [7.264, 0.167, 15.538], [0.93, 8.279, 14.337], [1.918, 10.015, 14.691], [4.864, 5.306, 14.261], [9.953, 8.256, 15.967], [10.369, 9.185, 12.923], [9.404, 3.143, 17.666], [5.265, 3.823, 15.715], [6.384, 8.024, 12.93], [2.951, 9.924, 16.289], [4.632, 9.87, 11.928], [2.432, 3.827, 13.252], [8.367, 4.647, 16.247], [1.115, 3.71, 14.837], [1.392, 0.134, 17.436], [4.529, 8.581, 16.562], [1.38, 2.522, 16.13], [7.539, 5.0, 19.531], [3.084, 7.594, 14.524], [2.945, 5.907, 13.365], [4.103, 0.182, 18.039], [6.557, 6.125, 13.474]]}, "structure_after_r2SCAN": {"cell_angstrom": [10.5, 10.5, 29.0], "elements": "Si Si Si O Si O Si O O O O Si Si Si Si O O Si O Si Si O O Si O Si O O Si O O Si O Si O Si Si O Si Si Si O O O O O O O O Si O O O O Si O O O O O O O O O O O O O O O O O O Hf Hf O O O O O O O O O Hf O O O O O O O O Hf O O O Hf O Hf O O Hf O Hf Hf Hf O O O Hf O O Hf Hf O O Hf O O Hf Hf O O O Hf Hf O O Hf Hf O Hf O O O O Hf Hf O O Hf O O O O Ti Zr O O O O O Zr O Zr O O Zr Ti O O O O O Zr O Zr", "tags": "101111000111011101011101101001101000010001110000010101001001000001010111211112112111222122212111221211221122222222112222112121111211212112121221111111111111111111111111", "positions_angstrom": [[0.293, 9.79, 11.461], [4.583, 10.281, 6.115], [4.607, 6.041, 10.381], [8.436, 1.788, 12.3], [10.0, 2.243, 12.278], [8.192, 3.948, 10.061], [7.96, 3.932, 8.5], [3.571, 0.845, 5.357], [2.392, 4.998, 7.619], [6.851, 4.091, 14.736], [5.729, 6.945, 9.631], [5.987, 9.56, 12.495], [2.43, 1.911, 5.874], [3.119, 0.037, 11.426], [5.159, 2.997, 10.398], [3.166, 0.727, 9.942], [4.439, 0.126, 7.718], [8.873, 4.9, 11.169], [9.932, 1.533, 7.373], [3.335, 2.566, 12.994], [7.637, 1.099, 11.075], [4.427, 6.333, 11.949], [4.771, 2.489, 8.896], [8.144, 7.678, 15.988], [5.291, 4.585, 10.249], [3.667, 1.329, 8.519], [3.171, 6.244, 9.699], [2.744, 3.464, 5.446], [8.448, 7.494, 6.672], [6.18, 10.449, 13.868], [2.752, 1.135, 12.559], [3.612, 7.319, 6.402], [1.905, 9.466, 11.4], [7.721, 10.218, 5.933], [0.664, 5.128, 5.753], [2.115, 6.365, 8.45], [6.062, 6.389, 8.14], [6.397, 2.066, 10.78], [2.249, 4.91, 5.994], [8.604, 1.15, 8.227], [9.87, 1.815, 5.769], [10.031, 3.83, 11.701], [10.168, 8.884, 10.223], [9.157, 6.358, 10.443], [9.361, 3.34, 5.432], [0.924, 1.578, 5.304], [7.606, 2.42, 8.042], [9.434, 7.773, 7.95], [8.337, 8.736, 5.631], [9.939, 7.444, 9.484], [4.711, 6.505, 7.28], [4.215, 2.961, 11.704], [7.852, 10.403, 7.546], [7.092, 10.126, 11.45], [9.651, 4.77, 6.176], [9.295, 4.494, 7.748], [0.761, 6.569, 9.22], [6.132, 10.405, 5.588], [3.072, 6.178, 5.346], [4.058, 2.47, 14.439], [4.128, 8.732, 5.816], [7.008, 7.414, 7.366], [8.808, 6.131, 5.841], [6.715, 4.896, 8.13], [2.352, 7.602, 7.412], [0.125, 2.372, 13.753], [8.712, 0.802, 5.19], [0.182, 0.947, 11.464], [2.51, 1.845, 7.501], [8.654, 0.911, 9.811], [8.634, 1.018, 15.454], [7.733, 5.244, 12.265], [8.197, 1.703, 23.59], [1.882, 6.901, 19.647], [8.07, 0.143, 19.551], [0.945, 6.59, 13.04], [6.485, 3.911, 17.304], [8.166, 3.453, 21.636], [2.176, 5.212, 15.316], [5.89, 1.355, 16.318], [0.512, 8.689, 23.664], [8.91, 8.731, 19.816], [4.276, 4.943, 20.027], [9.502, 5.135, 20.052], [4.321, 5.191, 22.12], [8.2, 8.695, 23.6], [8.164, 10.442, 21.644], [6.961, 2.012, 19.364], [5.441, 3.444, 21.824], [2.951, 1.695, 23.602], [8.169, 6.953, 21.635], [4.166, 1.679, 20.013], [0.196, 6.947, 21.835], [2.798, 3.433, 19.495], [4.071, 3.284, 17.834], [0.029, 7.059, 18.676], [2.952, 8.686, 23.59], [6.91, 6.944, 23.216], [1.611, 1.843, 19.39], [9.577, 5.199, 22.122], [4.829, 5.69, 16.589], [8.257, 6.588, 17.262], [6.905, 3.448, 23.216], [2.918, 6.924, 21.642], [5.45, 5.361, 18.509], [2.598, 0.167, 19.588], [9.577, 8.694, 22.133], [2.911, 10.448, 21.646], [2.912, 3.435, 21.636], [2.95, 5.182, 23.596], [9.577, 1.696, 22.128], [0.51, 1.697, 23.659], [0.507, 5.197, 23.654], [6.908, 10.446, 23.224], [4.993, 8.715, 18.323], [7.63, 6.578, 14.916], [0.189, 3.446, 21.838], [1.662, 10.442, 23.234], [5.761, 8.692, 23.648], [0.19, 10.444, 21.85], [8.441, 3.429, 19.485], [5.344, 1.668, 18.257], [5.756, 5.195, 23.646], [6.299, 10.206, 18.666], [8.197, 5.203, 23.587], [0.06, 8.897, 17.81], [3.165, 6.762, 16.195], [7.181, 8.964, 16.191], [6.251, 7.261, 18.805], [1.66, 6.938, 23.227], [8.44, 6.731, 19.392], [1.392, 9.044, 19.37], [4.32, 1.696, 22.126], [3.352, 6.969, 18.313], [5.758, 1.701, 23.649], [9.366, 1.677, 20.053], [4.036, 8.933, 20.026], [4.328, 8.69, 22.124], [10.047, 1.547, 16.735], [5.436, 10.445, 21.84], [9.21, 10.5, 17.902], [1.661, 3.442, 23.225], [5.442, 6.941, 21.826], [1.636, 4.995, 19.452], [9.87, 4.575, 15.214], [1.606, 8.206, 16.508], [7.01, 0.213, 15.442], [0.754, 8.215, 14.202], [1.788, 9.949, 14.436], [4.646, 5.222, 14.14], [9.67, 8.236, 15.793], [10.196, 9.178, 12.836], [9.1, 3.174, 17.536], [5.065, 3.802, 15.615], [6.276, 8.025, 12.881], [2.711, 9.966, 16.079], [4.511, 9.807, 11.84], [2.245, 3.795, 13.143], [8.14, 4.665, 16.109], [0.926, 3.734, 14.789], [1.086, 0.126, 17.153], [4.247, 8.604, 16.41], [1.137, 2.647, 16.169], [7.164, 5.044, 19.489], [2.922, 7.532, 14.336], [2.773, 5.861, 13.198], [3.781, 0.18, 17.909], [6.328, 6.09, 13.323]]}, "run_times": ["melt and quench of 2 cells with the learned potential PET-MAD, 64 runs (168 atoms): 2,771 to 4,837 s each on 4 vCPUs (AMD EPYC, Intel Xeon).", "r²SCAN relaxation, 128 runs (168 atoms): 106 to 725 s each on 16 vCPUs (AMD EPYC, Intel Xeon).", "HSE06 single point, 4 runs (168 atoms): 511 to 561 s each on 16 vCPUs (AMD EPYC)."]}